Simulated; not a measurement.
{"formula": "MgFe2F6", "space_group": "Pnnm", "property": "infrared spectrum", "method": {"name": "r²SCAN+U (U = 2.5 eV on Fe), from the harmonic vibrations at Γ and the Born charges, with those charges from Berry phases, and with the electronic permittivity in HSE06", "program": "dft", "known_error": "In our tests of r²SCAN on 200 measured infrared and Raman lines of 41 crystals, half of the frequencies were within 1.6% and nine in ten within 7%, soft ones worst, but no intensity was compared with a measurement; none of those tests was on a magnet."}, "notes": ["In our tests HSE06's electronic permittivity was 5% below the measured one in MnO, and 7 to 25% below PBEsol+U's in four oxides.", "By symmetry, the optical modes are 6Ag + 6B1g + 6B2g + 6B3g, seen in Raman spectra alone; 5B1u + 8B2u + 8B3u, seen in infrared spectra alone; and 6Au, seen in neither.", "Only a few kinds of bond are examined in naming a mode's motion, so it may also stretch others.", "The lines are at their harmonic, transverse frequencies, and a negative one is imaginary. Stability away from Γ wasn't calculated. Intensities are areas, averaged over directions and for a mole of the formula as it's written. A relative one has the largest as 100, and is null where symmetry forbids the line. Brackets give the direction of the field that is absorbed. Only the main shares of the kinetic energy are given.", "The remaining notes are on the crystal's structure and ground state.", "In our tests on five chlorides and bromides, the gap in r²SCAN with a U was up to 1.5 eV too narrow. We have tested no fluoride, whose gap may be several eV too narrow.", "r²SCAN+U can choose the wrong magnetic order, or give one to a crystal that really has none."], "values": {"infrared_active_lines": 21, "strongest_line_cm-1": null, "as_calculated_for_the_unstable_structure": {"strongest_line_cm-1": 376, "its_intensity_km_per_mol": 458, "total_intensity_km_per_mol": 2320, "highest_polar_longitudinal_frequency_cm-1": 563, "lines": [{"frequency_cm-1": -208, "symmetry": "B2g", "relative_intensity": null, "raman_active": true, "kinetic_energy": "F 96%", "motion": "stretches Fe–F"}, {"frequency_cm-1": 59, "symmetry": "B3g", "relative_intensity": null, "raman_active": true, "kinetic_energy": "F 67%, Fe 33%"}, {"frequency_cm-1": 85, "symmetry": "B3u (∥ a)", "relative_intensity": 3, "raman_active": false, "kinetic_energy": "F 53%, Fe 35%"}, {"frequency_cm-1": 106, "symmetry": "B2u (∥ b)", "relative_intensity": 8, "raman_active": false, "kinetic_energy": "F 54%, Fe 34%"}, {"frequency_cm-1": 126, "symmetry": "B3g", "relative_intensity": null, "raman_active": true, "kinetic_energy": "F 52%, Fe 48%"}, {"frequency_cm-1": 127, "symmetry": "B2u (∥ b)", "relative_intensity": 0, "raman_active": false, "kinetic_energy": "F 72%, Mg 27%"}, {"frequency_cm-1": 130, "symmetry": "B2g", "relative_intensity": null, "raman_active": true, "kinetic_energy": "Fe 65%, F 35%"}, {"frequency_cm-1": 142, "symmetry": "B3u (∥ a)", "relative_intensity": 11, "raman_active": false, "kinetic_energy": "F 79%, Fe 17%"}, {"frequency_cm-1": 145, "symmetry": "Au", "relative_intensity": null, "raman_active": false, "kinetic_energy": "Fe 69%, F 28%"}, {"frequency_cm-1": 152, "symmetry": "B2g", "relative_intensity": null, "raman_active": true, "kinetic_energy": "F 90%"}, {"frequency_cm-1": 161, "symmetry": "B3g", "relative_intensity": null, "raman_active": true, "kinetic_energy": "F 91%"}, {"frequency_cm-1": 167, "symmetry": "B2u (∥ b)", "relative_intensity": 13, "raman_active": false, "kinetic_energy": "F 57%, Fe 37%"}, {"frequency_cm-1": 175, "symmetry": "Au", "relative_intensity": null, "raman_active": false, "kinetic_energy": "F 86%"}, {"frequency_cm-1": 179, "symmetry": "B1g", "relative_intensity": null, "raman_active": true, "kinetic_energy": "Fe 58%, F 42%"}, {"frequency_cm-1": 209, "symmetry": "Ag", "relative_intensity": null, "raman_active": true, "kinetic_energy": "F 83%, Fe 17%"}, {"frequency_cm-1": 211, "symmetry": "B2g", "relative_intensity": null, "raman_active": true, "kinetic_energy": "Fe 88%"}, {"frequency_cm-1": 212, "symmetry": "B3u (∥ a)", "relative_intensity": 2, "raman_active": false, "kinetic_energy": "F 42%, Mg 35%, Fe 23%"}, {"frequency_cm-1": 216, "symmetry": "B1u (∥ c)", "relative_intensity": 25, "raman_active": false, "kinetic_energy": "F 81%, Fe 19%"}, {"frequency_cm-1": 218, "symmetry": "Ag", "relative_intensity": null, "raman_active": true, "kinetic_energy": "Fe 69%, F 31%"}, {"frequency_cm-1": 239, "symmetry": "Au", "relative_intensity": null, "raman_active": false, "kinetic_energy": "F 70%, Mg 30%"}, {"frequency_cm-1": 242, "symmetry": "B3g", "relative_intensity": null, "raman_active": true, "kinetic_energy": "Fe 81%, F 19%"}, {"frequency_cm-1": 247, "symmetry": "B1g", "relative_intensity": null, "raman_active": true, "kinetic_energy": "F 95%"}, {"frequency_cm-1": 267, "symmetry": "B2u (∥ b)", "relative_intensity": 45, "raman_active": false, "kinetic_energy": "F 60%, Fe 35%", "motion": "stretches Fe–F"}, {"frequency_cm-1": 275, "symmetry": "B3u (∥ a)", "relative_intensity": 2, "raman_active": false, "kinetic_energy": "F 79%", "motion": "stretches Fe–F"}, {"frequency_cm-1": 275, "symmetry": "B2g", "relative_intensity": null, "raman_active": true, "kinetic_energy": "F 78%, Fe 22%", "motion": "stretches Fe–F"}, {"frequency_cm-1": 276, "symmetry": "Ag", "relative_intensity": null, "raman_active": true, "kinetic_energy": "F 100%", "motion": "stretches Fe–F"}, {"frequency_cm-1": 288, "symmetry": "B1u (∥ c)", "relative_intensity": 5, "raman_active": false, "kinetic_energy": "F 56%, Mg 23%, Fe 21%"}, {"frequency_cm-1": 288, "symmetry": "B3u (∥ a)", "relative_intensity": 31, "raman_active": false, "kinetic_energy": "F 51%, Fe 40%", "motion": "stretches Fe–F"}, {"frequency_cm-1": 297, "symmetry": "B2u (∥ b)", "relative_intensity": 3, "raman_active": false, "kinetic_energy": "F 68%, Fe 21%"}, {"frequency_cm-1": 300, "symmetry": "B1g", "relative_intensity": null, "raman_active": true, "kinetic_energy": "F 98%"}, {"frequency_cm-1": 302, "symmetry": "Au", "relative_intensity": null, "raman_active": false, "kinetic_energy": "F 82%, Mg 18%", "motion": "stretches Fe–F"}, {"frequency_cm-1": 303, "symmetry": "B3g", "relative_intensity": null, "raman_active": true, "kinetic_energy": "F 92%", "motion": "stretches Fe–F"}, {"frequency_cm-1": 307, "symmetry": "Ag", "relative_intensity": null, "raman_active": true, "kinetic_energy": "F 98%"}, {"frequency_cm-1": 308, "symmetry": "B1u (∥ c)", "relative_intensity": 68, "raman_active": false, "kinetic_energy": "F 85%", "motion": "stretches Fe–F"}, {"frequency_cm-1": 341, "symmetry": "B1g", "relative_intensity": null, "raman_active": true, "kinetic_energy": "F 85%"}, {"frequency_cm-1": 370, "symmetry": "B3g", "relative_intensity": null, "raman_active": true, "kinetic_energy": "F 79%, Fe 21%", "motion": "stretches Fe–F"}, {"frequency_cm-1": 372, "symmetry": "Ag", "relative_intensity": null, "raman_active": true, "kinetic_energy": "F 91%", "motion": "stretches Fe–F"}, {"frequency_cm-1": 372, "symmetry": "B2u (∥ b)", "relative_intensity": 61, "raman_active": false, "kinetic_energy": "Mg 41%, F 36%, Fe 23%", "motion": "stretches Fe–F"}, {"frequency_cm-1": 376, "symmetry": "B3u (∥ a)", "relative_intensity": 100, "raman_active": false, "kinetic_energy": "F 56%, Mg 36%", "motion": "stretches Mg–F"}, {"frequency_cm-1": 391, "symmetry": "B1u (∥ c)", "relative_intensity": 41, "raman_active": false, "kinetic_energy": "Mg 58%, F 41%", "motion": "stretches Mg–F"}, {"frequency_cm-1": 396, "symmetry": "B3u (∥ a)", "relative_intensity": 9, "raman_active": false, "kinetic_energy": "F 58%, Fe 23%, Mg 19%", "motion": "stretches Fe–F"}, {"frequency_cm-1": 400, "symmetry": "Au", "relative_intensity": null, "raman_active": false, "kinetic_energy": "F 85%, Fe 15%", "motion": "stretches Fe–F"}, {"frequency_cm-1": 406, "symmetry": "B1g", "relative_intensity": null, "raman_active": true, "kinetic_energy": "F 92%", "motion": "stretches Fe–F"}, {"frequency_cm-1": 414, "symmetry": "B2u (∥ b)", "relative_intensity": 7, "raman_active": false, "kinetic_energy": "F 70%, Mg 28%", "motion": "stretches Mg–F"}, {"frequency_cm-1": 415, "symmetry": "B2g", "relative_intensity": null, "raman_active": true, "kinetic_energy": "F 88%", "motion": "stretches Fe–F"}, {"frequency_cm-1": 445, "symmetry": "Ag", "relative_intensity": null, "raman_active": true, "kinetic_energy": "F 97%", "motion": "stretches Fe–F and Mg–F"}, {"frequency_cm-1": 459, "symmetry": "B2u (∥ b)", "relative_intensity": 40, "raman_active": false, "kinetic_energy": "Mg 62%, F 37%", "motion": "stretches Mg–F"}, {"frequency_cm-1": 477, "symmetry": "B3u (∥ a)", "relative_intensity": 0, "raman_active": false, "kinetic_energy": "Mg 62%, F 36%", "motion": "stretches Mg–F"}, {"frequency_cm-1": 489, "symmetry": "B1u (∥ c)", "relative_intensity": 29, "raman_active": false, "kinetic_energy": "F 91%", "motion": "stretches Fe–F"}, {"frequency_cm-1": 513, "symmetry": "Au", "relative_intensity": null, "raman_active": false, "kinetic_energy": "F 50%, Mg 48%", "motion": "stretches Mg–F"}, {"frequency_cm-1": 519, "symmetry": "B1g", "relative_intensity": null, "raman_active": true, "kinetic_energy": "F 88%", "motion": "stretches Fe–F"}]}}, "structure": {"cell": {"a": 4.854, "b": 5.401, "c": 8.574}, "sites": [["Mg", "2a", 0, 0, 0], ["Fe", "4f", 0, 0.5, 0.1882], ["F", "4g", 0.1958, 0.32, 0], ["F", "8h", 0.2223, 0.8417, 0.168]], "relaxed_in": "r²SCAN+U (U = 2.5 eV on Fe)", "starting_structure": "a calculated one from the Alexandria database"}, "ground_state": {"method": "r²SCAN+U", "program": "dft", "energy_above_hull_meV_per_atom": 55, "magnetic_order": "antiferromagnetic"}, "notes_on_the_results": {"notes": ["No line or strength counts as a value, since the structure is unstable.", "The Born charges, as means over directions and each element's atoms, are 2.03 for Mg, 2.31 for Fe and −1.11 for F. A line's dipole needn't follow from the mean Born charges, since their principal values run from −1.70 to −0.67 for F.", "An imaginary frequency means that in r²SCAN+U the crystal would distort along that vibration. Moving the atoms along the vibration at 208i cm⁻¹ would lower the space group to P2_1/c."]}, "run_times": {"this_property": ["r²SCAN+U finite-difference Γ-point phonons with their ground state (18 atoms, 48 k-points, spin-polarised): 14 min on 16 vCPUs (Intel Xeon).", "r²SCAN+U single point with Berry-phase polarisation, 16 runs (18 atoms, 75 k-points, spin-polarised): 13 to 58 s each on 16 vCPUs, summing to 9.0 min.", "HSE06 single point (18 atoms, 18 k-points, spin-polarised): 1.8 min on 16 vCPUs (Intel Xeon).", "HSE06 DFPT permittivity and Born charges with their ground state (18 atoms, 18 k-points, further k-points of its own for the field's response, spin-polarised): 11 min on 16 vCPUs (Intel Xeon).", "Together these used 9.6 vCPU-hours."]}}